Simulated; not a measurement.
{"formula": "LiHI3", "space_group": "P-1", "property": "orbital make-up of the electronic states", "method": {"name": "r²SCAN+rVV10, with Löwdin's projections of the states", "program": "our DFT code", "known_error": "In our tests on 61 crystals, our DFT code and VASP agreed within 0.05 eV on a centre and 1 point on a share nine times in ten, but another choice of orbitals often changes a share by 10 to 60% of itself, and typically moves a centre by 0.1 eV, or by 0.3 for an early metal's d and 0.7 for a metal's p."}, "notes": ["Our DFT code projects the states on free atoms' orbitals, made orthogonal by Löwdin's method, and our own script averages over energy, so counts and shares are approximate.", "A shell's centre is the mean energy of the middle 80% of its filled states, over all its element's atoms, and its marks are the means around their 10% and 90% points. Its count includes its share of the bonds, so a formally empty shell has one too.", "Energies are from the valence-band top, and states are counted down to −12 eV, or −17 for I 5p. A shell may have gaps between its marks, so its centre is a mean and needn't be a level. Weight in a distant band can pull a mark far out, and the centre too.", "The shares of the highest filled and the lowest empty state are means over any states that are degenerate with them. Those within 0.3 eV can differ, since a flatter band nearby can outweigh that state.", "The rest of the states lies in shells that aren't named, such as most elements' outer s, or in no orbital, as between the atoms. Most metals' empty p shells aren't projected on, so their neighbours' counts and shares take in part of that weight.", "These states are calculated without spin–orbit coupling, which would split I 5p.", "The remaining notes are on the crystal's structure and ground state.", "The gap of a halide in r²SCAN+rVV10 is typically 25 to 35% too narrow, by our tests.", "With spin–orbit coupling a gap in r²SCAN+rVV10 is usually too narrow, so it needn't be nearer the real one than the gap without."], "caution": "The crystal's structure or ground state is in some doubt; see the notes after the results.", "structure": {"cell": {"a": 4.405, "b": 5.608, "c": 12.575, "alpha": 96.59, "beta": 83.86, "gamma": 89.87}, "sites": [["Li", "2i", 0.2742, 0.2404, 0.4571], ["H", "2i", 0.2363, 0.6147, 0.8282], ["I", "2i", 0.1386, 0.8487, 0.7679], ["I", "2i", 0.2702, 0.725, 0.4043], ["I", "2i", 0.5963, 0.692, 0.0662]], "relaxed_in": "r²SCAN+rVV10", "starting_structure": "a calculated one from the Alexandria database"}, "values": {"filled_shells": {"H 1s": {"electrons_per_atom": 0.7, "centre_eV": -4.88, "lower_mark_eV": -5.1, "upper_mark_eV": -3.8}, "I 5p": {"electrons_per_atom": 5.3, "centre_eV": -1.53, "lower_mark_eV": -4.1, "upper_mark_eV": -0.3}}, "shares_within_0.3_eV_of_the_valence_band_top_percent": {"I 5p": 99, "the rest": 1}, "shares_within_0.3_eV_of_the_conduction_band_bottom_percent": {"I 5p": 94, "the rest": 6}, "shares_of_the_highest_filled_state_percent": {"I 5p": 99, "the rest": 1}, "shares_of_the_lowest_empty_state_percent": {"I 5p": 94, "the rest": 6}}, "ground_state": {"method": "r²SCAN+rVV10", "program": "our DFT code", "energy_above_hull_meV_per_atom": 26, "magnetic_order": "none"}, "repeats": [{"of": "the analysis of the shells", "report": ["Our own script projected VASP's r²SCAN+rVV10 states of our DFT code's structure on free atoms' orbitals, made orthogonal by Löwdin's method, so counts and shares are approximate.", "Filled states per atom, of the shells that this analysis covers, with their centre, and in brackets their mean energies around the 10% and the 90% mark: H 1s, 0.7 electrons at −4.88 eV (−5.07 to −3.80); I 5p, 5.3 electrons at −1.53 eV (−4.05 to −0.31).", "Energies are from the valence-band top, and states are counted down to −12 eV, or −17 for I 5p. A shell may have gaps between its marks, and a little weight in a distant band can pull either one far out."]}, {"of": "the analysis of the band edges", "report": ["Our own script projected VASP's r²SCAN+rVV10 states of our DFT code's structure on free atoms' orbitals, made orthogonal by Löwdin's method, so counts and shares are approximate.", "States within 0.3 eV of the valence-band top: 99% I 5p. The highest filled state itself is 99% I 5p.", "States within 0.3 eV of the conduction-band bottom: 94% I 5p and 5% in other orbitals. The lowest empty state itself is 94% I 5p and 6% in other orbitals.", "The analysis covers only H 1s and I 5p, so any other shell, such as the s of Li, counts among the other orbitals, however large its part."]}], "notes_on_the_results": {"notes": ["The remaining notes are on the crystal's structure and ground state.", "The crystal's relaxation moved far from the starting structure."]}, "run_times": {"this_property": ["Our DFT code, r²SCAN+rVV10 single point with density of states (10 atoms, 90 k-points, 650-point k-mesh for the density of states): 52 s on 16 vCPUs (Intel Xeon)."]}}